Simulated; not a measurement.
{"formula": "PmZn3P3", "space_group": "P6_3/mmc", "property": "refractive index and optical absorption", "method": {"name": "r²SCAN by independent particles, moved to HSE06's gap, without excitons, local fields, phonons or spin–orbit coupling", "program": "our DFT code", "known_error": "We have no test with 4f electrons held in the core, and in our tests on 54 other crystals with direct gaps over 1.2 eV, it missed the refractive index measured below the gap by 3% on average."}, "notes": ["The 4f electrons of Pm are held in the core, so every transition from or to them is missing, and the real crystal can absorb light below these onsets.", "The onsets share the error of HSE06's gap. In our tests on six semiconductors with 4f electrons in the core, HSE06's gap was narrower than the measured one, mostly an edge of absorption, by 0.35 eV on average and by up to 0.6.", "The remaining notes are on the crystal's structure and ground state.", "Pm is calculated as trivalent, with its 4f electrons held in the core, so their moment and levels are left out. Its PAW file is pslibrary's, regenerated with an added f projector that was set by agreement with VASP."], "caution": "Some of these results are doubtful; see the notes after them.", "structure": {"cell": {"a": 4.01, "c": 19.971}, "sites": [["Pm", "2a", 0, 0, 0], ["Zn", "2c", "1/3", "2/3", 0.25], ["Zn", "4f", "1/3", "2/3", 0.6299], ["P", "2d", "1/3", "2/3", 0.75], ["P", "4f", "1/3", "2/3", 0.0877]], "relaxed_in": "r²SCAN", "starting_structure": "a guess, made by putting other elements into another crystal's structure, and relaxing or resizing it with learned potentials"}, "values": {"refractive_index_at_long_wavelengths": 3.4, "electronic_permittivity": 11.6, "refractive_index_at_589_nm": 4.37, "refractive_index_at_589_nm_by_polarisation": {"across c": 4.15, "along c": 4.78}, "birefringence_at_long_wavelengths": 0.064, "birefringence_at_589_nm": 0.629, "abbe_number": null, "onset_of_direct_absorption_at_1_per_μm_eV": 1.92, "onset_above_band_gap_eV": 1.37, "onset_of_direct_absorption_at_10_per_μm_eV": 2.08, "direct_absorption_at_589_nm_per_μm": 11, "efficiency_of_an_ideal_solar_cell_0.5_μm_thick_by_direct_absorption_percent": 3.9}, "ground_state": {"method": "r²SCAN", "program": "our DFT code", "energy_above_hull_meV_per_atom": 0, "magnetic_order_without_4f_moments": "none"}, "notes_on_the_results": {"notes": ["Every transition is moved up by 0.45 eV, which makes the least direct gap 1.74 eV, as in HSE06. The band gap in HSE06 is 0.55 eV, and without phonons nothing is absorbed between the two.", "The transition across r²SCAN's least direct gap, at Γ, is weak: its Kane energy 2|p|²/m is 0.29 eV, as a mean over polarisations (0.43 across c and 0.00 along c). That is summed over the 2 transitions within about 0.03 eV of the lowest. The first transition at that point whose mean Kane energy is 1 eV or more lies 0.28 eV higher.", "Some polarisation reaches 1 per μm at 1.91 eV, and at 1.99 eV all of them do, a spread of 0.08 eV. By axis, it is first reached at 1.91 eV across c and 1.99 eV along c.", "Up to 9 eV, the mean ε₂, smoothed by 0.1 eV, has peaks of 18 at 3.2 eV and 15 at 4.9 eV.", "Light of 589 nm lies above the direct gap, so the index there is the real part of a complex one, which we haven't tested and which can change fast with the wavelength. The mean index rises by 0.1084 from 656 to 486 nm, for an Abbe number of 31.1, which doesn't count, since the crystal absorbs at or near those wavelengths.", "Sunlight (AM1.5G) offers 65.0 mA/cm² above the band gap of 0.55 eV, of which a film 500 nm thick on a mirror, with no reflection at its front, absorbs 17.0 by direct transitions. With only the radiative loss of a perfect absorber with that gap, a film's efficiency would be 3.9%. With so indirect a gap a real film also absorbs with a phonon's help, as silicon does, and could be far more efficient.", "The remaining notes are on the crystal's structure and ground state.", "In r²SCAN, a gap as narrow as this crystal's is often half the real one, or less."]}, "run_times": {"this_property": ["Our DFT code, HSE06 single point with band energies (14 atoms, 98 k-points, bands at 2 k-points): 2.3 min on 16 vCPUs (Intel Xeon).", "Our DFT code, r²SCAN single point with independent-particle optics (14 atoms, 162 k-points, 126 bands, k·p interpolation between the k-points): 79 s on 4 vCPUs (Intel Xeon).", "Our DFT code, r²SCAN single point with independent-particle optics (14 atoms, 162 k-points, 1 k-point for the optics, 30 empty bands): 24 s on 4 vCPUs (Intel Xeon).", "Together these used 44 vCPU-minutes."]}}